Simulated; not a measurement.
{"formula": "Zr4AuSnC2", "space_group": "P-6m2", "property": "Mössbauer parameters", "of": {"nucleus": "119Sn"}, "method": {"name": "r²SCAN", "program": "dft", "known_error": "In our tests its isomer shifts missed 27 measured ones by 0.12 mm/s on average, and its splittings were typically a quarter off, and too large for tin(II)."}, "notes": ["The parameters are for atoms at rest. Velocities are for the γ ray of 23.87 keV. The splitting has the sign of eQVzz, for the excited level's tabulated quadrupole moment Q of −132 mb (Stone, IAEA, INDC(NDS)-0833, 2021).", "The hyperfine field rests on the calculated magnetic order, leaves out its orbital and dipolar parts, and isn't given as a value. At Sb in Pd₂MnSb it was 15% too large (Phys. Rev. C 13, OSTI 7362589).", "The isomer shift is against CaSnO₃ or SnO₂, from the density at the nucleus by a straight line that is fitted to the measured shifts of 27 sites. How well it ranks similar crystals hasn't been tested.", "Spin–orbit coupling is left out, which can move the gradients at and beside Au and Sn. In our tests it moved some heavy elements' by next to nothing, and Bi's in Bi₂Se₃ by over half.", "The gradients are those of the magnetic state, whose order, uneven filling of the orbitals or slight distortion can give a site a gradient or an asymmetry that the structure's symmetry forbids."], "caution": "The crystal's structure or ground state is in some doubt; see the notes after the results.", "values": {"sites": {"Sn": {"isomer_shift_mm_per_s": 2.07, "quadrupole_splitting_mm_per_s": 2.6, "Vzz_1e21_V_per_m2": -31.3, "asymmetry": 0, "Vzz_axis": "along c", "contact_hyperfine_field_T": null}}}, "structure": {"cell": {"a": 3.358, "c": 14.385}, "sites": [["Zr", "2g", 0, 0, 0.3314], ["Zr", "2h", "1/3", "2/3", 0.1554], ["Au", "1a", 0, 0, 0], ["Sn", "1d", "1/3", "2/3", 0.5], ["C", "2i", "2/3", "1/3", 0.2443]], "relaxed_in": "r²SCAN", "starting_structure": "a calculated one from the Open Quantum Materials Database"}, "ground_state": {"method": "r²SCAN", "program": "dft", "energy_above_hull_meV_per_atom": 44, "magnetic_order": "ferromagnetic", "kind_of_order_is_decided_in_this_method": false}, "notes_on_the_results": {"notes": ["At Sn the calculation gives a contact hyperfine field of −1.5 T, counted as positive along the crystal's net spin moment.", "By Löwdin's projections, Sn's valence shell holds 1.45 s and 2.87 p electrons, of which the p orbital along the axis of Vzz holds 1.23 electrons, and the two across it 0.82 each on average. These counts move charge from anions to cations, so they compare only between sites with like neighbours, and to about 0.03 electron. In our tests such counts followed large changes of a gradient, but not always those of about 10%. In a few test crystals an s electron was worth about +3.6 mm/s of shift, and a p electron −0.4.", "The remaining notes are on the crystal's structure and ground state.", "The magnetic order is undecided, since a rougher run with opposed spins, which are slight within the atomic spheres, ended near or below parallel spins and wasn't followed up. DFT often gives a metal weak moments that the real one lacks, so this one's may not be real."]}, "run_times": {"this_property": ["r²SCAN single point with electric field gradients, 2 runs (8 atoms, spin-polarised): 38 s (1,805 k-points) and 69 s (3,456 k-points) on 16 vCPUs (AMD EPYC).", "r²SCAN single point (8 atoms, 900 k-points, spin-polarised): 1.8 min on 4 vCPUs (AMD EPYC).", "Together these used 36 vCPU-minutes."]}}